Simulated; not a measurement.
{"formula": "V3Mo2Mn", "space_group": "Cmmm", "property": "plasma frequency and Fermi velocity", "method": {"name": "r²SCAN", "program": "The DFT code and BoltzTraP2 26.3.1", "known_error": "In our tests on 28 metals, its plasma frequencies missed the measured ones by 13% in the median and were mostly too high, most of all in the magnets Fe and FeSn, at 1.7 and 2.6 times the measured."}, "notes": ["BoltzTraP2 interpolated the bands from 1926 irreducible k-points. The sums over the Fermi surface are at 300 K, without spin–orbit coupling. The plasma frequency is Drude's, unscreened. All electrons are taken to have one mean free path λ, which isn't calculated. Correlations that make electrons heavier are left out.", "These are the figures of the magnetic order that is given, and can change much with that order.", "The remaining notes are on the crystal's structure and ground state.", "r²SCAN can give a metal moments that are too large, or that the real one lacks, and can choose the wrong order."], "values": {"plasma_frequency_eV": 3.97, "rms_fermi_velocity_1e5_m_per_s": 4.1, "resistivity_times_mean_free_path_1e-16_ohm_m2": 14.0, "lowest_plasma_frequency_eV": 2.87, "highest_plasma_frequency_eV": 4.42, "resistivity_times_mean_free_path_along_best_axis_1e-16_ohm_m2": 11.4, "resistivity_times_mean_free_path_along_worst_axis_1e-16_ohm_m2": 24.5}, "structure": {"cell": {"a": 4.277, "b": 12.84, "c": 6.087}, "sites": [["V", "4k", 0, 0, 0.2504], ["V", "8n", 0, 0.3327, 0.2512], ["Mo", "2b", 0.5, 0, 0], ["Mo", "2c", 0.5, 0, 0.5], ["Mo", "4i", 0, 0.1669, 0], ["Mn", "4j", 0, 0.1696, 0.5]], "relaxed_in": "r²SCAN", "starting_structure": "a calculated one from the Alexandria database"}, "ground_state": {"method": "r²SCAN", "program": "dft", "energy_above_hull_meV_per_atom": 43, "magnetic_order": "antiferromagnetic"}, "notes_on_the_results": {"notes": ["The plasma frequency is 4.42 eV along b, 4.41 along a and 2.87 along c, with a root mean square of 3.97. On their own k-mesh, these sums have 0.50 states per eV and atom at the Fermi level.", "The resistivity times λ is 11.4 × 10⁻¹⁶ Ω m² along a, 11.5 along b and 24.5 along c, with a harmonic mean of 14.0."]}, "run_times": {"this_property": ["r²SCAN single point with band energies, 22 runs (24 atoms, 288 k-points, spin-polarised): from 64 s (bands at 54 k-points) to 2.7 min (bands at 275 k-points) on 16 vCPUs, summing to 44 min.", "BoltzTraP2, band interpolation and Boltzmann transport, 5 runs (24 atoms, 24 bands): from 5 s (120 irreducible k-points) to 28 s (1,926 irreducible k-points) on 4 vCPUs (Intel Xeon), summing to 60 s.", "Together these used 12 vCPU-hours."]}}